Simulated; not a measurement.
{"formula": "C12H20N2OSi", "space_group": "P2_1", "property": "effective masses", "method": {"name": "r²SCAN+rVV10 without spin–orbit coupling or phonons, as the bare bands' conductivity masses, averaged over each edge's carriers at 300 K", "program": "The DFT code and BoltzTraP2 26.3.1"}, "notes": ["A carrier's mass is the harmonic mean over directions.", "The distance to the next band is the least at one k-point, among the states within 0.1 eV of the edge.", "A density-of-states mass gives the effective density of states at 300 K, and can lie under the conductivity mass where a band isn't parabolic.", "Values are capped at 50 mₑ. A heavier mass is only rough, and the interpolation's noise can make it far too light.", "Coordinates of k are in the reciprocal axes of the conventional cell.", "The remaining notes are on the crystal's structure and ground state.", "In a crystal of molecules, the gap in r²SCAN+rVV10 was typically 35 to 45% narrower than by G₀W₀ in our tests."], "values": {"electron_mass_mₑ": 19, "electron_masses_by_direction_mₑ": {"along a": 13, "along b": 14, "normal to the ab plane": "over 50"}, "electron_density_of_states_mass_mₑ": 15, "effective_density_of_conduction_states_at_300_K_per_cm3": 1.5e+21, "conduction_bottom_at": "near k = (0.47, 0.42, −0.31)", "distance_to_the_next_conduction_band_eV": 0.0, "hole_mass_mₑ": 6.0, "hole_masses_by_direction_mₑ": {"along b": 2.0, "at 3° from the normal to the bc plane": "over 50", "at 3° from c": "over 50"}, "hole_density_of_states_mass_mₑ": 8.7, "effective_density_of_valence_states_at_300_K_per_cm3": 6.5e+20, "valence_top_at": "zone-boundary point k = (0, 0, 0.5)", "distance_to_the_next_valence_band_eV": 0.04}, "structure": {"cell": {"a": 6.046, "b": 7.828, "c": 12.505, "beta": 99.84}, "sites": [["N", "2a", 0.1388, 0.0005, 0.1067], ["N", "2a", 0.3167, 0.9251, 0.1415], ["H", "2a", 0.0572, 0.7623, 0.5228], ["H", "2a", 0.037, 0.8418, 0.8446], ["H", "2a", 0.1077, 0.9379, 0.4418], ["H", "2a", 0.0517, 0.2875, 0.7772], ["H", "2a", 0.0648, 0.2001, 0.9935], ["H", "2a", 0.0807, 0.0894, 0.7131], ["H", "2a", 0.0702, 0.4623, 0.4607], ["H", "2a", 0.2373, 0.3608, 0.3266], ["H", "2a", 0.2303, 0.1405, 0.2986], ["H", "2a", 0.2276, 0.4993, 0.0395], ["H", "2a", 0.1915, 0.6171, 0.7554], ["H", "2a", 0.2932, 0.5675, 0.1768], ["H", "2a", 0.3098, 0.1749, 0.8039], ["H", "2a", 0.3648, 0.4507, 0.9013], ["H", "2a", 0.3513, 0.9151, 0.8812], ["H", "2a", 0.4157, 0.0589, 0.5456], ["H", "2a", 0.3703, 0.6739, 0.3691], ["H", "2a", 0.3792, 0.855, 0.6851], ["H", "2a", 0.4729, 0.7453, 0.5022], ["H", "2a", 0.4695, 0.1939, -0.0141], ["Si", "2a", 0.2677, 0.3174, 0.6252], ["C", "2a", 0.0205, 0.3745, 0.5203], ["C", "2a", 0.1388, 0.3118, 0.1558], ["C", "2a", 0.1681, 0.208, 0.7408], ["C", "2a", 0.1756, 0.1754, 0.0706], ["C", "2a", 0.2712, 0.265, 0.268], ["C", "2a", 0.2838, 0.457, 0.1228], ["C", "2a", 0.3715, 0.6004, 0.7537], ["C", "2a", 0.4302, 0.1894, 0.0677], ["C", "2a", 0.4783, 0.1866, 0.5694], ["C", "2a", 0.4998, 0.3507, 0.1369], ["C", "2a", 0.4817, 0.5314, 0.867], ["C", "2a", 0.5209, 0.2761, 0.2526], ["O", "2a", 0.4034, 0.4963, 0.6663]], "relaxed_in": "r²SCAN+rVV10", "starting_structure": "a measured one from the Crystallography Open Database"}, "ground_state": {"method": "r²SCAN+rVV10", "program": "dft", "energy_above_hull_meV_per_atom": 208, "magnetic_order": "none"}, "notes_on_the_results": {"notes": ["Electrons, whose edge lies at a point near k = (0.47, 0.42, −0.31): 12.7 mₑ along a, 13.5 along b and 1100 normal to the ab plane, with a harmonic mean of 19.5. Their density-of-states mass, with all bands and valleys, is 15.4 mₑ. At the edge's own wavevector, the next band lies 0.01 eV higher. Among the states within 0.1 eV of the edge, that vertical distance falls to zero.", "Holes, whose edge lies at the zone-boundary point k = (0, 0, 0.5): 2.03 mₑ along b, 170 at 3° from the normal to the bc plane and 830 at 3° from c, with a harmonic mean of 6.01. Their density-of-states mass, with all bands and valleys, is 8.72 mₑ. At the edge's own wavevector, the next band lies 0.08 eV lower. Among the states within 0.1 eV of the edge, that vertical distance falls to about 0.04 eV.", "The remaining notes are on the crystal's structure and ground state.", "Its volume ends 6% smaller than in the measured structure from which it began. The calculation leaves out thermal and zero-point expansion."], "on_the_method": {"known_error": "We have no test on crystals of molecules or on bands as narrow as its electrons' and holes', whose masses depend strongly on the functional, and whose real carriers often hop as small polarons."}}, "run_times": {"this_property": ["r²SCAN+rVV10 single point with band energies, 6 runs (72 atoms, 16 k-points): from 11 s (bands at 2 k-points) to 2.4 min (bands at 320 k-points) on 16 vCPUs, summing to 6.5 min.", "BoltzTraP2, band interpolation and Boltzmann transport (72 atoms, 4 bands, 469 irreducible k-points): 4 s on 4 vCPUs (Intel Xeon).", "Together these used 1.7 vCPU-hours."]}}